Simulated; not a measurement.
{"formula": "Cs2GaBr5", "space_group": "I4mm", "property": "effective masses", "method": {"name": "r²SCAN+rVV10 without spin–orbit coupling or phonons, as the bare bands' conductivity masses, averaged over each edge's carriers at 300 K", "program": "The DFT code and BoltzTraP2 26.3.1", "known_error": "In our tests against HSE06 with spin–orbit coupling, r²SCAN's mean masses were 8% off for the electrons of 12 semiconductors and 13% off for the holes of nine, which were mostly too light."}, "notes": ["A carrier's mass is the harmonic mean over directions.", "The distance to the next band is the least at one k-point, among the states within 0.1 eV of the edge.", "Values are capped at 50 mₑ. A heavier mass is only rough, and the interpolation's noise can make it far too light.", "The remaining notes are on the crystal's structure and ground state.", "The gap of a halide in r²SCAN+rVV10 is typically 25 to 35% too narrow, by our tests."], "values": {"electron_mass_mₑ": 0.54, "electron_masses_by_direction_mₑ": {"in the ab plane": 0.48, "along c": 0.75}, "electron_density_of_states_mass_mₑ": 0.53, "effective_density_of_conduction_states_at_300_K_per_cm3": 9.8e+18, "conduction_bottom_at": "Γ", "distance_to_the_next_conduction_band_eV": 1.92, "hole_mass_mₑ": 2.2, "hole_masses_by_direction_mₑ": {"in the ab plane": 1.5, "along c": "over 50"}, "hole_density_of_states_mass_mₑ": 3.3, "effective_density_of_valence_states_at_300_K_per_cm3": 1.5e+20, "valence_top_at": "Γ", "distance_to_the_next_valence_band_eV": 0.22}, "structure": {"cell": {"a": 7.745, "c": 10.122}, "sites": [["Cs", "4b", 0, 0.5, 0], ["Ga", "2a", 0, 0, 0.2018], ["Br", "2a", 0, 0, 0.9684], ["Br", "8c", 0.2233, 0.2233, 0.2534]], "relaxed_in": "r²SCAN+rVV10", "starting_structure": "a calculated one from the Alexandria database"}, "ground_state": {"method": "r²SCAN+rVV10", "program": "dft", "energy_above_hull_meV_per_atom": 52, "magnetic_order": "none"}, "notes_on_the_results": {"notes": ["Holes, whose edge lies at Γ: 1.49 mₑ in the ab plane and 52 along c, with a harmonic mean of 2.21. Their density-of-states mass, with all bands and valleys, is 3.28 mₑ. At the edge's own wavevector, the next band lies 0.35 eV lower. Among the states within 0.1 eV of the edge, that vertical distance falls to about 0.22 eV."]}, "run_times": {"this_property": ["r²SCAN+rVV10 single point with band energies (8 atoms, 3×3×3 k-mesh, bands at 27 k-points): 13 s on 4 vCPUs (Intel Xeon).", "r²SCAN+rVV10 single point with band energies, 4 runs (8 atoms, 3×3×3 k-mesh): from 11 s (bands at 128 k-points) to 22 s (bands at 320 k-points) on 16 vCPUs (Intel Xeon), summing to 68 s.", "BoltzTraP2, band interpolation and Boltzmann transport (8 atoms, 5 bands, 300 irreducible k-points): 3 s on 4 vCPUs (Intel Xeon).", "Together these used 19 vCPU-minutes."]}}